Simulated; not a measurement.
{"formula": "LiFePtO4", "space_group": "Imma", "property": "magnetocrystalline anisotropy and orbital moments", "method": {"name": "r²SCAN with spin–orbit coupling, in the projected form, by second variation, without the spins' canting", "program": "dft", "known_error": "On insulators with first-row d³ or high-spin d⁵ ions in our tests, it missed the measured anisotropy by up to 0.35 meV per magnetic atom. On eight of those in the DFT code, second variation missed by up to 0.13 meV, which was half of that crystal's measured value, and gave the wrong sign for one with a tiny anisotropy. r²SCAN has no unique form for spins that can tilt. On 60 random magnets with small cells, in the DFT code but with older PAW data and coarser k-meshes, the spin–orbit part in its multicollinear form, which we trust less, differed from the projected form's by a median of 21%, and had the other sign for 6."}, "notes": ["With so heavy an element, second variation can be a third off a self-consistent result.", "None of the insulators with first-row d³ or high-spin d⁵ ions that we set against measurement had a measured anisotropy over 0.3 meV per magnetic atom. Where the calculated one was larger, PBE and r²SCAN have differed by as much as a factor of two or three.", "The anisotropy is for 0 K, and includes the dipolar energy. We haven't tested the orbital moments against measurements.", "An element's sites are numbered as they come in the structure.", "The remaining notes are on the crystal's structure and ground state.", "In our tests on oxides, the gap in r²SCAN with a U missed measured ones by 0.5 eV on average, and was about as often too wide as too narrow.", "r²SCAN+U can choose the wrong magnetic order, or give one to a crystal that really has none."], "structure": {"cell": {"a": 5.934, "b": 6.121, "c": 8.507}, "sites": [["Li", "4e", 0, 0.25, 0.6399], ["Fe", "4c", 0.25, 0.25, 0.25], ["Pt", "4a", 0, 0, 0], ["O", "8h", 0, 0.0257, 0.2381], ["O", "8i", 0.2242, 0.25, 0.0083]], "relaxed_in": "r²SCAN+U (U = 2.5 eV on Fe)", "starting_structure": "a calculated one, made by putting other elements into a structure from the Materials Project or the Crystallography Open Database and relaxing it with the learned potential PET-OMat"}, "values": {"anisotropy_constant_MJ_per_m3": 1.39, "anisotropy_energy_meV_per_magnetic_atom": 0.67, "easy_axis": "c", "hard_axis": "b", "direction_is_clear_of_the_known_error": true, "orbital_moments_μB": {"spins along c": {"Fe": 0.025, "O1": 0.003}, "spins along a": {"Fe": 0.012, "O1": 0.003}}}, "ground_state": {"method": "r²SCAN+U", "program": "dft", "energy_above_hull_meV_per_atom": 0, "magnetic_order": "antiferromagnetic"}, "notes_on_the_results": {"notes": ["In the calculated order, spins are parallel out to 2.97 Å, and opposed in all of the Fe–Fe pairs at 5.24 Å and in none at 5.93 Å. The real crystal's pattern can be another.", "Spin–orbit coupling is added to the collinear state by second variation. In r²SCAN the spin moments within atomic spheres are Fe ±3.94, O1 ±0.23, O2 ±0.11 μB. This calculation leaves out the U, so its moments and gap differ from the ground state's. Without spin–orbit coupling, and on a rough k-mesh, the gap is about 0.9 eV.", "The easiest direction is c. Spins along a cost 0.67 meV per magnetic atom more, and along b, the hardest, 0.81. The barrier between the first two is K = 1.39 MJ/m³.", "In meV per magnetic atom, the energy along a less that along c is made of +0.87 from spin–orbit coupling in second variation and −0.20 from the dipolar fields between the atoms (without a sample's shape). Half the change in each element's spin–orbit energy is Li +0.00, Fe +0.44, Pt +0.39, O +0.02. That splits what two elements cause together equally between them, and would add up to the first part if second order were exact.", "Orbital moments are means over a site's atoms, projected on orthogonalised (Löwdin) atomic orbitals, in second variation, and positive where parallel to the atom's spin.", "The dipolar part is summed over the spin density of the run without spin–orbit coupling. It leaves out each atom's field on itself, taking an atom to be all the points that lie nearest to it. With touching spheres as the atoms, it would be −0.19 meV per magnetic atom, in place of −0.20.", "In its projected form, r²SCAN sees the spin density only along the direction that is being tested, so a tilt of the spins away from that direction has no exchange field. Symmetry lets the spins cant when they lie along some of these directions. The projected form leaves out the energy of that canting, which can exceed the whole anisotropy, and reverse its sign. Second variation in the multicollinear form, which includes canting but can also give an ion a false anisotropy, above all one of spin ½, would make the whole energy along a less that along c +0.89 meV per magnetic atom, in place of +0.67.", "The finest k-mesh has 512 points, with a smearing of 0.05 eV. The directions are compared by their free energies at that smearing. The PAW data and the cutoff, of 627 eV, are the defaults of the DFT code."]}, "run_times": {"this_property": ["r²SCAN single point, 2 runs (28 atoms, spin-polarised): 15 s (32 k-points) and 25 s (64 k-points) on 8 vCPUs (Intel Xeon).", "NumPy and SciPy, dipolar sum over the spin density: 14 s on 8 vCPUs (Intel Xeon).", "r²SCAN single point with force-theorem magnetic anisotropy, continued from the converged state, 3 runs (28 atoms, 64 k-points, spin-polarised): from 57 s to 3.7 min (512-point k-mesh for the non-self-consistent bands) on 8 vCPUs (Intel Xeon), summing to 7.3 min.", "Together these used 66 vCPU-minutes."]}}